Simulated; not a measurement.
{"formula": "LiBa4Tl3", "space_group": "R-3m", "property": "orbital make-up of the electronic states", "method": {"name": "r²SCAN, with Löwdin's projections of the states", "program": "our DFT code", "known_error": "In our tests on 61 crystals, our DFT code and VASP agreed within 0.05 eV on a centre and 1 point on a share nine times in ten, but another choice of orbitals often changes a share by 10 to 60% of itself, and typically moves a centre by 0.1 eV, or by 0.3 for an early metal's d and 0.7 for a metal's p."}, "notes": ["Our DFT code projects the states on free atoms' orbitals, made orthogonal by Löwdin's method, and our own script averages over energy, so counts and shares are approximate.", "The values leave out spin–orbit coupling."], "caution": "Some of these results are doubtful; see the notes after them.", "values": {"filled_shells": null, "shares_at_the_fermi_level_percent": null}, "structure": {"cell": {"a": 6.058, "c": 29.908}, "sites": [["Li", "3a", 0, 0, 0], ["Ba", "6c", 0, 0, 0.1279], ["Ba", "6c", 0, 0, 0.3783], ["Tl", "3b", 0, 0, 0.5], ["Tl", "6c", 0, 0, 0.2533]], "relaxed_in": "r²SCAN", "starting_structure": "a calculated one from the Alexandria database"}, "ground_state": {"method": "r²SCAN", "program": "our DFT code", "energy_above_hull_meV_per_atom": 18, "magnetic_order": "antiferromagnetic"}, "notes_on_the_results": {"notes": ["A run for this analysis departs from the ground state's: a moment differs by 0.30 μB. So one of the two isn't converged, or they are in different states. For that reason its figures, which follow, don't count as the crystal's values. Filled states per atom, of the shells that this analysis covers, with their centre, and in brackets their mean energies around the 10% and the 90% mark: Ba 5p, 6.0 electrons at −14.27 eV (−14.47 to −14.09); Tl 6s, 1.8 electrons at −6.29 eV (−6.78 to −5.36); Tl 6p, 2.8 electrons at −0.90 eV (−3.97 to −0.17). Energies are from the Fermi level, and states are counted down to −17 eV. A shell may have gaps between its marks, and a little weight in a distant band can pull either one far out.", "A run for this analysis departs from the ground state's: a moment differs by 0.30 μB. So one of the two isn't converged, or they are in different states. For that reason its figures, which follow, don't count as the crystal's values. States at the Fermi level, per eV and per atom of each element: Ba 5d 0.445, Tl 6s 0.023 and Tl 6p 0.826. So the states there are 37% Ba 5d, 1% Tl 6s, 52% Tl 6p and 10% in other orbitals. The d shell of Ba is wide enough to take in part of its neighbours' states, so its share can be too high. All the states, of both spins, per eV and atom: 0.598 at the Fermi level. Below it they average 0.826 over 0.3 eV and 0.835 over 1.5 eV, and above it 0.725 and 0.675. Averaged over about 0.1 eV, the curve that gives those means has 0.980 at its own Fermi level, so the figures at the Fermi level depend much on how the states are smeared and sampled. Within 1.5 eV of the Fermi level, and averaged over about 0.1 eV, that density is highest (1.05) at −0.55 eV, and stays above half of that from −1.43 to +1.13 eV. It is lowest (0.30) at the lower end of that range.", "The remaining notes are on the crystal's structure and ground state.", "DFT often gives a metal weak moments that the real one lacks, so this one's may not be real.", "Spin–orbit coupling takes the ground state's density of states at the Fermi level from 0.60 to 0.76 per eV per atom. So large a change may come from a sharp peak, and is then unreliable."]}, "run_times": {"this_property": ["Our DFT code, r²SCAN single point with density of states, 8 runs (16 atoms, 13×13×13 k-mesh for the density of states, spin-polarised): from 13 min (10×10×10 k-mesh) to 23 min (7×7×7 k-mesh) on 16 vCPUs (Intel Xeon), summing to 2.1 h.", "Of these, the runs added for the analysis of the shells (methods run: r²SCAN) used 16 vCPU-hours.", "Of these, the runs added for the analysis of the Fermi level (methods run: r²SCAN) used 18 vCPU-hours.", "A calculation may also rest on runs that weren't added for it."]}}